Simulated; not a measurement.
{"formula": "Tl4VSe4", "space_group": "I-42m", "property": "Bader charges", "method": {"name": "r²SCAN+rVV10, with Bader's analysis of the density", "program": "our DFT code", "known_error": "In our tests on over 100 crystals, our DFT code's and VASP's mean charges of an element differed by 0.01 e in the median, and by about 0.3 e at most, in perchlorates, where our DFT code's match a calculation with all the electrons."}, "notes": ["A Bader charge is not an oxidation state: in a salt it's usually smaller, and in an alloy it also counts how the atoms share the space.", "Our own script averages the atoms' charges, and gives any maximum of the density on a bond between two like atoms of a non-metal or metalloid to those atoms.", "Electrons between the atoms, as in an electride, count as an atom's unless the density has a maximum there.", "The values leave out spin–orbit coupling.", "The remaining notes are on the crystal's structure and ground state.", "r²SCAN+rVV10 can give a metal moments that are too large, or that the real one lacks, and can choose the wrong order."], "caution": "The crystal's structure or ground state is in some doubt; see the notes after the results.", "values": {"mean_charges_e": {"Tl": 0.52, "V": 1.37, "Se": -0.86}, "mean_basin_volumes_Å3": {"Tl": 34.8, "V": 11.8, "Se": 38.6}}, "structure": {"cell": {"a": 7.594, "c": 10.589}, "sites": [["Tl", "4c", 0, 0.5, 0], ["Tl", "4e", 0, 0, 0.3395], ["V", "2a", 0, 0, 0], ["Se", "8i", 0.1793, 0.1793, 0.1282]], "relaxed_in": "r²SCAN+rVV10", "starting_structure": "a calculated one from the Alexandria database"}, "ground_state": {"method": "r²SCAN+rVV10", "program": "our DFT code", "energy_above_hull_meV_per_atom": 105, "magnetic_order": "ferromagnetic"}, "notes_on_the_results": {"notes": ["The remaining notes are on the crystal's structure and ground state.", "The crystal's strongest bonds, judged by their lengths, formed layers before its relaxation, and now form a three-dimensional network.", "The V ions lie on a symmetry axis and, by a rough count from the net moment, may have their d level partly filled, and no run started from a Jahn–Teller distortion that alternates from ion to ion. So r²SCAN+rVV10 could have missed a gap that needs such a distortion, or an order of the orbitals or charges."]}, "run_times": {"this_property": ["Our DFT code, r²SCAN+rVV10 single point with Bader charges (9 atoms, 300 k-points, spin-polarised): 46 s on 16 vCPUs (Intel Xeon)."]}}